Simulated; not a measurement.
{"formula": "Li5ReO6", "space_group": "C2/m", "property": "point defect", "of": {"defect": "Li vacancy", "site": ["Li", "4h", 0, 0.1663, 0.5]}, "method": {"name": "r²SCAN supercell at one k-point, searched from several starting structures in PBEsol, corrected for its size, and set against HSE06's band edges", "program": "VASP 6.6.1, with our DFT code for the band edges and the permittivity, and pydefect 0.10.1 for the correction", "known_error": "This sort of defect wasn't checked systematically, but donors' levels deeper than 0.1 eV were 0.4 eV from measured ones on average, and anion vacancies' 0.6 eV, and localised holes were up to 0.8 eV too deep; formation energies were 0.5 eV off for Schottky and Frenkel pairs, nearly all in halides, and a like calculation of neutral oxygen vacancies was 0.8 eV off."}, "notes": ["Charges from +1 to −1 were calculated, in a supercell of 96 atoms whose images lie 10.0 Å apart. There, at one mean-value k-point, away from Γ, VASP relaxed nine defect structures with PBEsol, and then, with r²SCAN, the best at each charge that the defect held. A relaxation stops, often at its first step in the second functional, once it is predicted to gain under 4 meV more in the first or 8 meV in the second, and that gain is counted. One that runs out of steps may have up to 50 meV left. The size correction (after Kumagai and Oba) uses a static permittivity of 18 to 25 by axis. Of three sites it is on the one that is lowest at a charge of −1, by 0.05 and 0.06 eV in PBEsol. Its other charges were started only there, and on another site its levels may differ.", "The remaining notes are on the crystal's structure and ground state.", "The gap in r²SCAN is typically 20 to 30% too narrow, by our tests."], "caution": "Some of these results are doubtful; see the notes after them.", "structure": {"cell": {"a": 5.029, "b": 8.676, "c": 4.997, "beta": 110.03}, "sites": [["Li", "2a", 0, 0, 0], ["Li", "4g", 0, 0.3233, 0], ["Li", "4h", 0, 0.1663, 0.5], ["Re", "2d", 0, 0.5, 0.5], ["O", "4i", 0.2717, 0, 0.7266], ["O", "8j", 0.2304, 0.3468, 0.734]], "relaxed_in": "r²SCAN", "starting_structure": "a measured one from the Crystallography Open Database"}, "values": {"host_band_gap_eV": 3.6, "stable_charges": [1, 0, -1], "transition_levels": [{"charges": "+1/0", "above_valence_band_eV": null, "below_conduction_band_eV": null}, {"charges": "0/-1", "above_valence_band_eV": 1.44, "below_conduction_band_eV": 2.16, "kind": "hole localised at the defect"}], "formation_energy_with_fermi_level_at_valence_band_top_eV": {"+1": 1.33, "0": 1.87, "-1": 3.31}, "formation_energy_with_fermi_level_in_mid_gap_eV": 1.51, "growth_for_these_energies": {"favours_the_defect": "most", "chemical_potentials_from_elements_at_0_K_eV": {"Li": -2.89}, "in_equilibrium_with": ["O₂ gas at 1000 K and 1 bar", "solid LiReO₄ from the Materials Project"]}, "opposite_growth": {"chemical_potentials_from_elements_at_0_K_eV": {"Li": -1.42}, "in_equilibrium_with": ["elemental Re", "solid Li₂O from the Materials Project"], "adds_to_formation_energy_eV": 1.47}, "unpaired_electrons": {"+1": 0, "0": 1, "-1": 0}, "capture_of_a_carrier": {"charge_before": 0, "captures": "electron", "zero_phonon_line_eV": 2.16, "relaxation_energy_eV": 1.31, "mean_phonon_energy_meV": 57, "huang_rhys_factor": 23.1, "classical_barrier_to_nonradiative_capture_eV": 0.14, "emission_peak_if_radiative_eV": 0.86, "emission_width_at_300_K_eV": 0.72}}, "ground_state": {"method": "r²SCAN", "program": "our DFT code", "energy_above_hull_meV_per_atom": 0, "magnetic_order": "none"}, "notes_on_the_results": {"notes": ["Aligned by the mean electrostatic potential, HSE06's valence-band top lies 0.75 eV below r²SCAN's, and its conduction-band bottom 0.28 eV above r²SCAN's, whose gap is 2.57 eV with the supercell's settings. These values leave out spin–orbit coupling, which narrows the ground state's gap by 0.08 eV. Unless it is said below, a deep level stays put while those edges move, so its depth changes by that edge's shift.", "The level (+1/0) isn't settled, since if the localised hole comes out too deep, it comes out too near the valence band. The crossing (+1/−1) doesn't depend on that, and lies 0.99 eV above the valence-band top. At the level (0/−1) the hole is localised on a single O (one with 5 Li and 1 Re neighbours). Its energy is taken from the orbital that it empties, in the distorted cell with that orbital filled, since r²SCAN would spread it out, and moves with the valence-band top from r²SCAN to HSE06.", "At a charge of −1, its 6 nearest O (at first 2.04 to 2.07 Å away) move about 0.05 Å outwards. At a charge of +1, its 6 nearest O (at first 2.04 to 2.07 Å away) move by up to 0.1 Å outwards and 0.6 Å inwards, and two O have formed a bond of 1.52 Å. At a charge of 0 the defect has the localised hole. 71% of its orbital is on one O, with 12% on another O nearby. The first O's bond to Re, of 1.92 Å, lengthens by 0.18 Å, and its 5 bonds to Li, of 2.00 to 2.10 Å, change by between −0.01 and +0.15 Å.", "At a charge of 0 the defect can capture an electron from the conduction-band bottom, which frees 2.16 eV. The atoms then move, by 2.8 amu^½ Å in mass-weighted distance, and give 1.31 eV to phonons, so the emission peaks at 0.86 eV. Of that relaxation, 0.43 eV is the correction for the cell's size, mostly for the ions' polarisation beyond it. The motion and its forces are only those within the cell. By the forces that set off that motion, the phonons' mean energy is 57 meV, and so the Huang–Rhys factor is 23. That makes the band 0.64 eV wide at half its height in the cold, and 0.72 eV at 300 K. The two states' parabolas cross 0.14 eV up, which is the classical barrier to capture without light. Any error in HSE06's gap passes into these energies. Stiff modes rule the phonons' mean energy, so the Huang–Rhys factor is a lower bound. The electron is taken from its band's edge, though by this method it first traps itself in this crystal, by 0.51 eV, which would lower the zero-phonon line by as much. In our tests in GaN, this method's emission peaks were 0.15 to 0.9 eV too low.", "By this method a hole also traps itself in the perfect crystal, by 0.87 eV, so no more than the rest of its depth binds it to the defect.", "These numbers aren't settled, and are only for information. Counted from the valence-band top, the runs put the level (+1/0) at 0.54 eV.", "O₂ is taken as no richer than at 1000 K and 1 bar, and all else is at 0 K. With the Fermi level less than 0.29 eV below the conduction-band bottom its energy is below zero, so it would form until it had pushed the Fermi level back.", "HSE06 often makes so wide a gap too narrow, by a few tenths of an eV or, in the widest, by over 2 eV, so levels may lie further from one edge or both than is given, and one just inside the true gap may be missed. The edges' error also passes into the formation energies of charged states, and of those with a shallow or localised carrier."]}, "run_times": {"this_property": ["Our DFT code, r²SCAN single point (12 atoms, 100 k-points): 5 s on 4 vCPUs (AMD EPYC).", "Our DFT code, HSE06 single point with band energies (12 atoms, 100 k-points, bands at 6 k-points): 57 s on 16 vCPUs (Intel Xeon).", "Our DFT code, r²SCAN single point with band energies (12 atoms, 6×6×6 k-mesh, bands at 4 k-points): 5 s on 4 vCPUs (AMD EPYC).", "Our DFT code, r²SCAN DFPT Γ-point phonons, permittivity and Born charges with their ground state (12 atoms, 135 k-points, further k-points of its own for the field's response): 17 s on 16 vCPUs (AMD EPYC).", "pydefect, finite-size charge corrections, 16 runs: 2 to 4 s each on 4 vCPUs (AMD EPYC), summing to 45 s.", "Its runs, timed or not, include those on the perfect crystal, and any on an element, but not those behind its hull of competing phases."]}}